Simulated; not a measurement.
{"formula": "K2MgH4", "space_group": "I4/mmm", "property": "point defect", "of": {"defect": "K vacancy"}, "method": {"name": "HSE06 supercell at one k-point, with the atoms held where r²SCAN left them after a search in PBEsol, and corrected for its size", "program": "VASP 6.6.1, with our DFT code for the band gap and the permittivities, and pydefect 0.10.1 for the correction"}, "notes": ["Charges from +1 to −1 were calculated, in a supercell of 63 atoms whose images lie 10.9 Å apart. There, at one mean-value k-point, away from Γ, VASP relaxed eight defect structures with PBEsol, and then, with r²SCAN, the best at each charge that the defect held. A relaxation stops, often at its first step in the second functional, once it is predicted to gain under 4 meV more in the first or 8 meV in the second, and that gain is counted. One that runs out of steps may have up to 50 meV left. The size correction (after Kumagai and Oba) uses a static permittivity of 6.4 to 7.6 by axis.", "Only the nearest neighbours are listed, so longer bonds may be left out.", "The remaining notes are on the crystal's structure and ground state.", "The gap in r²SCAN is typically 20 to 30% too narrow, by our tests."], "caution": "Some of these results are doubtful; see the notes after them.", "values": {"host_band_gap_eV": 4.51, "stable_charges": null, "transition_levels": [{"charges": "+1/-1", "above_valence_band_eV": null, "below_conduction_band_eV": null}]}, "structure": {"cell": {"a": 4.009, "c": 13.529}, "sites": [["K", "4e", 0, 0, 0.3558], ["Mg", "2a", 0, 0, 0], ["H", "4c", 0, 0.5, 0], ["H", "4e", 0, 0, 0.1479]], "relaxed_in": "r²SCAN", "starting_structure": "a measured one, of the deuterated compound, from the Crystallography Open Database"}, "ground_state": {"method": "r²SCAN", "program": "our DFT code", "energy_above_hull_meV_per_atom": 0, "magnetic_order": "none"}, "notes_on_the_results": {"notes": ["VASP then ran HSE06 on two of the defect's structures and on the perfect cell, with the atoms held. Those are the states that were stable in r²SCAN or might become so, and the hybrid hasn't tested any other charge. The valence-band top is the perfect cell's highest level, moved by r²SCAN's step from its k-point to the true top, and the gap of 4.5 eV is HSE06's by our DFT code.", "As the Fermi level rises through the gap, the defect's charge seems to go from +1 to −1. (+1/−1) isn't settled: at a charge of 0, the search for a trapped hole found only one that has at most a quarter of its orbital on any one atom, and whose depth this method can't give. Such a carrier can still be a small polaron that one atom shares with its neighbours. By r²SCAN or r²SCAN+rVV10, with the self-interaction taken out, most that we examined had over two thirds of their orbital on seven atoms. Whatever that state's energy, the charges +1 and −1 cross 1.90 eV above the valence-band top and 2.62 eV below the conduction-band bottom, so the acceptor level is at least that deep. The charge of +1 may not be stable at all, since the state at a charge of 0 may lie lower.", "Counting from the valence-band top, the study from r²SCAN's energies, in the same gap, has (+1/−1) unsettled at 1.77 eV. Not all of that study's levels are settled.", "At a charge of −1, its 9 nearest H (at first 2.80 to 2.83 Å away) move about 0.1 Å outwards. At a charge of +1, one H atom nearby moves 2.2 Å, into the empty site, and then has 1 H at 0.78 Å, while one other H atom moves 2.2 Å towards the site.", "At a charge of +1, HSE06 leaves a force of 0.8 eV/Å, net of any in the perfect cell, on an atom, so that state might gain up to some tenths of an eV by relaxing.", "The study in r²SCAN has these doubts, which the hybrid hasn't tested. With the Fermi level at the valence-band top, Mg on K's site and a distant vacancy of Mg together cost 2.9 eV less, so there this vacancy may turn into such a pair.", "HSE06 often makes so wide a gap too narrow, by a few tenths of an eV or, in the widest, by over 2 eV, so levels may lie further from one edge or both than is given, and one just inside the true gap may be missed."], "on_the_method": {"known_error": "This sort of defect wasn't checked systematically, but donors' levels deeper than 0.1 eV were 0.3 eV from measured ones on average, and anion vacancies' 0.5 eV."}}, "run_times": {"this_property": ["Our DFT code, r²SCAN single point (7 atoms, 100 k-points): 4 s on 4 vCPUs (AMD EPYC).", "Our DFT code, HSE06 single point with band energies (7 atoms, 75 k-points, bands at 5 k-points): 17 s on 16 vCPUs (AMD EPYC).", "Our DFT code, r²SCAN single point with band energies (7 atoms, 147 k-points, bands at 4 k-points): 4 s on 4 vCPUs (AMD EPYC).", "Our DFT code, r²SCAN DFPT Γ-point phonons, permittivity and Born charges with their ground state (7 atoms, 100 k-points, further k-points of its own for the field's response): 17 s on 4 vCPUs (AMD EPYC).", "pydefect, finite-size charge corrections, 21 runs: 2 to 4 s each on 4 vCPUs, summing to 50 s.", "Its runs, timed or not, include those on the perfect crystal, and the semilocal search for the defect's structures."]}}